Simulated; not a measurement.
{"title": "Zn(CH₃)₂(g) → ZnCH₃* + CH₃*, at a threefold atom at the trench's edge and the dimer atom that it bears (bare In and bare As) on InAs(001)-β2(2×4)", "sort": "dissociative adsorption", "process": "epitaxy on InAs from the vapour, or its doping, pretreatment or contamination", "equation": "Zn(CH₃)₂(g) → ZnCH₃* + CH₃*", "surface": "InAs(001)-β2(2×4): two As dimers on top and one in a trench. It is clean. The site is a threefold atom at the trench's edge and the dimer atom that it bears (In and As), which are bare. In the equation, * marks a group on the surface.", "molecules": ["dimethylzinc"], "series": [{"series": "dissociative adsorption, as the crystal changes (reaction: Zn(CH₃)₂(g) → ZnCH₃* + CH₃*; face: (001)-β2(2×4); cover of the other sites: none; site: a threefold atom at the trench's edge and the dimer atom that it bears)", "what_changes": "the crystal", "here": "InAs, at a threefold atom at the trench's edge and the dimer atom that it bears (bare In and bare As)"}, {"series": "dissociative adsorption, as the reaction changes (crystal: InAs; face: (001)-β2(2×4); cover of the other sites: none; at a threefold atom at the trench's edge and the dimer atom that it bears (bare In and bare As))", "what_changes": "the reaction", "here": "Zn(CH₃)₂(g) → ZnCH₃* + CH₃*"}, {"series": "dissociative adsorption, as the site changes (reaction: Zn(CH₃)₂(g) → ZnCH₃* + CH₃*; crystal: InAs; face: (001)-β2(2×4); cover of the other sites: none)", "what_changes": "the site", "here": "at a threefold atom at the trench's edge and the dimer atom that it bears (bare In and bare As)"}], "method": {"slab": "The slab has 7 atomic layers, and was built at the bulk's r²SCAN+rVV10 lattice constants. Its lowest two layers are held, as is the underside's ending of H on three dangling bonds in four. The top's reconstruction and cover were chosen, and weren't tested against others. For this record DFT relaxed all but the 56 held atoms of the slab's 124 (In₄₄As₅₆H₂₄), in a periodic cell of 17.20 by 17.20 Å at 90° (2.96 nm²) that is 27.5 Å high.", "dft": "Plane-wave PAW DFT in our DFT code, with a cutoff of 510 eV (around which the plane waves fade out), the single k-point (0.25, 0.25), Gaussian smearing of 0.02 eV and a dipole correction. Each gas is one molecule in a box, at the same cutoff. Structures were converged on r²SCAN+rVV10's own forces, to 0.03 eV/Å unless a doubt says otherwise, by our optimiser, in which a learned potential only chooses the next point. Each energy is then a single point with a search for lower electronic states, magnetic ones included. The values in HSE06-D3(BJ), rev-vdW-DF2 and RPBE are such single points on r²SCAN+rVV10's structures, and not those methods' own minima or saddles. RPBE has no dispersion term, so can put a state that dispersion binds, as it does a large adsorbed molecule, far too high.", "search": "Paths were searched with the potential PET-MAD (PET-MAD-S 1.6, learned from r²SCAN without spin), with D3(BJ) added. From 2 choices of reacting atoms it relaxed 109 poses with the bonds half made, tried to climb from 16 of them to saddles, and drove the bonds from 10 other starts, and found 18 paths, repeats included. The choices were of these sorts: ZnCH₃ goes to the In atom and CH₃ to the As atom; ZnCH₃ goes to the As atom and CH₃ to the In atom. 3 of the lowest paths were then tried in DFT. The record gives one that runs downhill from the gas if there is one, and otherwise the lowest, preferring those without side reactions. Each saddle has a negative curvature in DFT, and was followed down on both sides. A lower path, or another reaction altogether, may exist. Any barrier between the gas and the path's start wasn't searched for in DFT.", "zero_point_terms": "They are harmonic, from the vibrations of 15 atoms at and around the reacting bonds, with all the others held. Each is for r²SCAN+rVV10's own states, and needn't suit a method whose value is between others.", "warnings": "The optimiser's points go through the program's interface for dynamics, which can warn of a trajectory's energy whenever the search jumps to an unrelated structure. A real change of electronic state at a given structure shows against its single point, and is then listed as a doubt."}, "known_errors": ["This sort of step missed our check against measurements. Against 3 measured activation energies of hydrides' and HCl's sticking on Si(001) and Ge(001), with zero-point terms added and the lowest of our mechanisms for each, r²SCAN+rVV10 was off by 0.33 eV on average (98% of their mean size), and too low in each. On the same structures the error was 0.26 eV (77%) in HSE06-D3(BJ), 0.21 eV (62%) in rev-vdW-DF2, 0.19 eV (57%) in RPBE. An apparent activation energy of sticking is only a rough measure of the saddle's energy from the gas.", "In 94 random steps of this kind, a second search with two to four times the tries found a path more than 0.1 eV lower, or one with no barrier, in 6, where barriers averaged 1.0 eV. Six slower ones hadn't ended, and neither search can find a mechanism that wasn't among its routes.", "On our structures, mostly of non-metals, VASP's single points repeated 133 of r²SCAN+rVV10's barriers to 0.008 eV on average (1% of their mean size), and 159 reaction energies to 0.012 eV (1%). A finer k-mesh moved such values by under 0.01 eV on average (under 1%), and by 0.17 eV at most.", "Energies are electronic ones, extrapolated to no smearing, with no zero-point, thermal or entropy terms and no spin–orbit coupling. They hold for this slab and coverage, and the slab's size wasn't varied for this case."], "reacting_bonds": {"site_and_mechanism": "ZnCH₃ goes to the As atom and CH₃ to the In atom", "bonds_to_form": ["Zn125–As4", "C126–In14"], "bonds_to_break": ["Zn125–C126"]}, "outcome": "One saddle was found on the path.", "values": [{"quantity": "barrier", "definition": "The energy of the saddle less that of the path's start.", "eV": {"r²SCAN+rVV10": 0.41, "HSE06-D3(BJ)": 0.45, "rev-vdW-DF2": 0.44, "RPBE": 0.1}, "agreement": "The slab's 3 methods with dispersion span 0.04 eV, or 10% of r²SCAN+rVV10's value.", "zero_point_term_to_add_eV": {"r²SCAN+rVV10": 0.0}}, {"quantity": "saddle's energy from the gas", "definition": "The energy of the saddle less that of the reactants apart. It's negative where the saddle lies below the gas's level.", "eV": {"r²SCAN+rVV10": -0.44, "HSE06-D3(BJ)": -0.51, "rev-vdW-DF2": -0.12, "RPBE": 0.44}, "agreement": "The slab's 3 methods with dispersion agree on the sign, and span 0.39 eV, or 89% of r²SCAN+rVV10's value. RPBE, without dispersion, has the opposite sign to r²SCAN+rVV10.", "zero_point_term_to_add_eV": {"r²SCAN+rVV10": 0.02}}, {"quantity": "reverse barrier", "definition": "The energy of the saddle less that of the path's end.", "eV": {"r²SCAN+rVV10": 0.55, "HSE06-D3(BJ)": 0.66, "rev-vdW-DF2": 0.63, "RPBE": 0.78}, "agreement": "The slab's 3 methods with dispersion span 0.11 eV, or 20% of r²SCAN+rVV10's value.", "zero_point_term_to_add_eV": {"r²SCAN+rVV10": -0.02}}, {"quantity": "largest rise", "definition": "Each method's own largest rise from one state to a later one, between the reactants and the products, among the states that it calculated. In r²SCAN+rVV10 it's from the path's start to the saddle.", "eV": {"r²SCAN+rVV10": 0.41, "HSE06-D3(BJ)": 0.45, "rev-vdW-DF2": 0.44, "RPBE": 0.44}, "agreement": "The slab's 3 methods with dispersion span 0.04 eV, or 10% of r²SCAN+rVV10's value.", "zero_point_term_to_add_eV": {"r²SCAN+rVV10": 0.0}}, {"quantity": "adsorption energy", "definition": "The energy of the path's start less that of the reactants apart. It's negative where the gas binds, before it reacts. Only places near the reacting sites were searched.", "eV": {"r²SCAN+rVV10": -0.86, "HSE06-D3(BJ)": -0.96, "rev-vdW-DF2": -0.56, "RPBE": 0.34}, "agreement": "The slab's 3 methods with dispersion agree on the sign, and span 0.40 eV, or 47% of r²SCAN+rVV10's value. RPBE, without dispersion, has the opposite sign to r²SCAN+rVV10.", "zero_point_term_to_add_eV": {"r²SCAN+rVV10": 0.02}}, {"quantity": "reaction energy", "definition": "The energy of the path's end less that of the reactants apart. It's negative where the step releases energy. The product is the minimum in which this path ends, and may not be the lowest.", "eV": {"r²SCAN+rVV10": -0.99, "HSE06-D3(BJ)": -1.17, "rev-vdW-DF2": -0.75, "RPBE": -0.34}, "agreement": "The slab's 3 methods with dispersion agree on the sign, and span 0.42 eV, or 42% of r²SCAN+rVV10's value. RPBE, without dispersion, has the same sign as r²SCAN+rVV10.", "zero_point_term_to_add_eV": {"r²SCAN+rVV10": 0.04}}], "rate_constants": {"about": "log₁₀ of rates in s⁻¹ over one saddle at one site, by harmonic transition-state theory. Each takes its method's energies, and r²SCAN+rVV10's quantum vibrations of the atoms that the zero-point terms cover, with those under 50 cm⁻¹ raised to that. The spread is that of the methods with dispersion. It isn't the whole error, since tunnelling, other paths, anharmonic motion and the other atoms' entropy are left out. None is given where a barrier is too low for the theory, or from a molecule that the method binds by under 3kT. They haven't been checked against measurements, and aren't rates of growth or etching.", "tables": [{"of": "From the gas over the saddle. It's for a free site and an ideal gas at 1 Torr, and holds while adsorbed molecules mostly desorb again. None is given where they would mostly fill the site.", "rates": [{"celsius": 400, "log10_per_second": {"r²SCAN+rVV10": 4.5, "HSE06-D3(BJ)": null, "rev-vdW-DF2": 2.0, "RPBE": -2.1}}, {"celsius": 550, "log10_per_second": {"r²SCAN+rVV10": 4.0, "HSE06-D3(BJ)": 4.5, "rev-vdW-DF2": 2.0, "RPBE": -1.3}, "spread_in_decades": 2.5}, {"celsius": 700, "log10_per_second": {"r²SCAN+rVV10": 3.8, "HSE06-D3(BJ)": 4.1, "rev-vdW-DF2": 2.1, "RPBE": -0.8}, "spread_in_decades": 2.0}]}, {"of": "From the path's start over the saddle. The molecule can desorb instead, so this doesn't rank gases by how readily they react.", "rates": [{"celsius": 400, "log10_per_second": {"r²SCAN+rVV10": 9.5, "HSE06-D3(BJ)": 9.2, "rev-vdW-DF2": 9.3, "RPBE": null}, "spread_in_decades": 0.3}, {"celsius": 550, "log10_per_second": {"r²SCAN+rVV10": 10.1, "HSE06-D3(BJ)": 9.9, "rev-vdW-DF2": 9.9, "RPBE": null}, "spread_in_decades": 0.2}, {"celsius": 700, "log10_per_second": {"r²SCAN+rVV10": 10.5, "HSE06-D3(BJ)": 10.3, "rev-vdW-DF2": 10.3, "RPBE": null}, "spread_in_decades": 0.2}]}, {"of": "Backwards from the path's end over the saddle.", "rates": [{"celsius": 400, "log10_per_second": {"r²SCAN+rVV10": 7.8, "HSE06-D3(BJ)": 7.0, "rev-vdW-DF2": 7.2, "RPBE": 6.1}, "spread_in_decades": 0.8}, {"celsius": 550, "log10_per_second": {"r²SCAN+rVV10": 8.6, "HSE06-D3(BJ)": 7.9, "rev-vdW-DF2": 8.1, "RPBE": 7.2}, "spread_in_decades": 0.7}, {"celsius": 700, "log10_per_second": {"r²SCAN+rVV10": 9.1, "HSE06-D3(BJ)": 8.5, "rev-vdW-DF2": 8.6, "RPBE": 7.9}, "spread_in_decades": 0.6}]}]}, "notes": ["Where two minima follow each other on the path, the saddle between them wasn't located. They can differ in conformation or in bonding."], "states": {"about": "All of these are r²SCAN+rVV10's, unless a key names another method. An atom's number is its place in the cell, and a bonded neighbour is any atom within about 1.3 times the sum of the covalent radii, which at a saddle can be a mere contact. Energies count from the surface before the step, with any arriving gas far away. An imaginary wavenumber is from DFT's curvature along a direction that the optimiser's model gave, so its size is a lower limit. Bader's charges are left out where their basins were doubtful, and on a slab with covalent bonds between like atoms, where their signs can mislead. Löwdin's are on another scale, and are too positive by the electrons that their orbitals miss, as their mean shows. A slab's gap and edges are those of the whole thin slab at its k-points, surface states and underside included, so they aren't the material's own. Those points omit Γ, so they can overstate even the slab's gap, and serve only to compare states. Where a molecule has no bound empty level, its LUMO is a state of its box. The dipole is the whole cell's, and is positive where its positive end is on top.", "in_order": [{"state": "the surface before the step", "is": "a minimum", "bonded_neighbours_Å": {"As4": "As6 2.48, In14 2.59, In13 2.71", "In14": "As4 2.59, As31 2.61, As27 2.65"}, "loewdin_charges_e": {"As4": -0.12, "In14": 0.36, "mean of all atoms": 0.03}, "gap_eV": {"r²SCAN+rVV10": 1.1, "HSE06-D3(BJ)": 1.47}, "band_edges_from_the_vacuum_eV": {"r²SCAN+rVV10": {"highest_filled": -5.26, "lowest_empty": -4.15}, "HSE06-D3(BJ)": {"highest_filled": -5.45, "lowest_empty": -3.98}}, "dipole_e_Å": -0.65}, {"state": "the arriving gas", "is": "a molecule of ZnC₂H₆", "lengths_Å": {"Zn125–C126": 1.91}, "bonded_neighbours_Å": {"Zn125": "C130 1.91, C126 1.91", "C126": "H129 1.09, H127 1.09, H128 1.09, Zn125 1.91"}, "loewdin_charges_e": {"Zn125": 1.16, "C126": -1.02, "mean of all atoms": 0.04}, "homo_lumo_gap_eV": {"r²SCAN+rVV10": 5.88, "HSE06-D3(BJ)": 6.15}}, {"state": "the path's start", "is": "a minimum", "energy_eV": -0.86, "lengths_Å": {"Zn125–As4": 4.88, "C126–In14": 3.34, "Zn125–C126": 1.95}, "bonded_neighbours_Å": {"As4": "As6 2.48, In14 2.60, In13 2.72", "In14": "As4 2.60, As31 2.61, As27 2.65", "Zn125": "C126 1.95, C130 1.95, As32 2.83", "C126": "H128 1.09, H129 1.10, H127 1.10, Zn125 1.95"}, "loewdin_charges_e": {"As4": -0.12, "In14": 0.35, "Zn125": 1.24, "C126": -0.97, "mean of all atoms": 0.03}, "gap_eV": {"r²SCAN+rVV10": 1.12, "HSE06-D3(BJ)": 1.49}, "dipole_e_Å": -0.64, "other_bonds_since_the_reactants": "As32–Zn125 formed"}, {"state": "intermediate 1", "is": "a minimum", "energy_eV": -0.48, "lengths_Å": {"Zn125–As4": 2.81, "C126–In14": 2.65, "Zn125–C126": 2.02}, "other_bonds_since_the_reactants": "In14–Zn125 formed"}, {"state": "the saddle", "is": "a saddle", "energy_eV": -0.44, "lengths_Å": {"Zn125–As4": 2.51, "C126–In14": 2.38, "Zn125–C126": 2.22}, "angles_deg": {"C126–Zn125–As4": 116, "Zn125–C126–In14": 75}, "imaginary_wavenumber_per_cm": 47, "bonded_neighbours_Å": {"As4": "As6 2.48, Zn125 2.51, In14 2.69, In13 2.72", "In14": "C126 2.38, As31 2.61, As27 2.68, As4 2.69, Zn125 2.80", "Zn125": "C130 1.94, C126 2.22, As4 2.51, In14 2.80", "C126": "H127 1.09, H129 1.09, H128 1.10, Zn125 2.22, In14 2.38"}, "loewdin_charges_e": {"As4": -0.36, "In14": 0.28, "Zn125": 1.27, "C126": -0.88, "mean of all atoms": 0.03}, "gap_eV": {"r²SCAN+rVV10": 1.13, "HSE06-D3(BJ)": 1.49}, "dipole_e_Å": -0.57}, {"state": "the path's end", "is": "a minimum", "energy_eV": -0.99, "lengths_Å": {"Zn125–As4": 2.33, "C126–In14": 2.17, "Zn125–C126": 5.01}, "bonded_neighbours_Å": {"As4": "Zn125 2.33, As6 2.49, In13 2.70, In14 2.71", "In14": "C126 2.17, As31 2.65, As27 2.70, As4 2.71", "Zn125": "C130 1.91, As4 2.33", "C126": "H127 1.09, H129 1.09, H128 1.09, In14 2.17"}, "loewdin_charges_e": {"As4": -0.42, "In14": 0.48, "Zn125": 1.12, "C126": -0.75, "mean of all atoms": 0.03}, "gap_eV": {"r²SCAN+rVV10": 1.12, "HSE06-D3(BJ)": 1.49}, "dipole_e_Å": -0.26}]}, "structures": {"about": "Positions in Å of the reacting groups and the atoms that hold them, with the vacuum along +z. The slab is periodic in its plane, so two bonded atoms may be printed a cell apart. The minima and saddles are r²SCAN+rVV10's.", "the path's start": "As4 8.70 7.35 16.24; As6 8.67 9.84 16.25; In13 6.60 6.69 14.66; In14 10.29 6.62 14.32; As27 10.88 4.29 13.21; As31 10.93 8.62 12.76; As32 15.16 9.55 13.22; Zn125 13.27 8.64 15.12; C126 13.57 6.73 14.90; H127 12.92 6.07 15.49; H128 13.51 6.40 13.86; H129 14.59 6.51 15.24; C130 12.86 10.36 15.94; H131 12.02 10.35 16.64; H132 13.75 10.61 16.54; H133 12.76 11.21 15.25", "the saddle": "As4 8.57 7.38 16.15; As6 8.68 9.86 16.26; In13 6.48 6.65 14.56; In14 10.52 6.64 14.46; As27 10.86 4.30 13.22; As31 10.93 8.61 12.79; As32 15.17 9.51 13.26; Zn125 10.85 7.21 17.18; C126 12.51 6.71 15.78; H127 12.80 5.92 16.48; H128 12.98 6.44 14.83; H129 12.98 7.65 16.08; C130 11.41 7.56 19.00; H131 11.23 6.68 19.62; H132 12.47 7.80 19.04; H133 10.84 8.39 19.42", "the path's end": "As4 8.68 7.41 15.84; As6 8.66 9.87 16.20; In13 6.45 6.68 14.52; In14 10.98 6.60 14.64; As27 10.87 4.30 13.23; As31 10.94 8.54 12.83; As32 15.16 9.51 13.26; Zn125 8.28 7.15 18.12; C126 12.74 6.61 15.91; H127 12.63 5.88 16.71; H128 13.60 6.35 15.30; H129 12.88 7.61 16.32; C130 7.91 6.99 19.99; H131 7.45 6.02 20.21; H132 8.83 7.07 20.57; H133 7.22 7.78 20.30"}, "run_times": ["relaxations with the learned potential PET-MAD and D3(BJ) (124 atoms): 26 s on 8 vCPUs (AMD EPYC).", "search for the step's paths with the learned potential PET-MAD and D3(BJ) (133 atoms): 3,459 s on 16 vCPUs (AMD EPYC).", "r²SCAN+rVV10 relaxation in our DFT code, with the learned potential PET-MAD choosing the steps, 4 runs (124 to 133 atoms): 107 to 660 s each on 16 vCPUs (AMD EPYC, Intel Xeon).", "r²SCAN+rVV10 single point in our DFT code, with a search for lower electronic states, 8 runs (124 to 133 atoms): 218 to 919 s each on 16 vCPUs (AMD EPYC, Intel Xeon).", "r²SCAN+rVV10 relaxation of a molecule in our DFT code, with the learned potential PET-MAD choosing the steps (9 atoms): 16 s on 8 vCPUs (AMD EPYC).", "r²SCAN+rVV10 single point of a molecule in our DFT code, with a search for lower electronic states (9 atoms): 17 s on 8 vCPUs (AMD EPYC).", "r²SCAN+rVV10 search for saddles and their ends in our DFT code, with the learned potential PET-MAD choosing the steps (133 atoms): 5,629 s on 16 vCPUs (Intel Xeon).", "rev-vdW-DF2 single point of a molecule in our DFT code, with a search for lower electronic states (9 atoms): 94 s on 8 vCPUs (Intel Xeon).", "RPBE single point of a molecule in our DFT code, with a search for lower electronic states (9 atoms): 56 s on 8 vCPUs (Intel Xeon).", "HSE06-D3(BJ) single point of a molecule in our DFT code, with a search for lower electronic states (9 atoms): 121 s on 8 vCPUs (Intel Xeon).", "rev-vdW-DF2 single point in our DFT code, with a search for lower electronic states (124 atoms): 139 s on 16 vCPUs (AMD EPYC).", "RPBE single point in our DFT code, with a search for lower electronic states (124 atoms): 146 s on 16 vCPUs (AMD EPYC).", "HSE06-D3(BJ) single point in our DFT code, with a search for lower electronic states (124 atoms): 46 s on one H200.", "rev-vdW-DF2 single points on 3 structures in our DFT code, with a search for lower electronic states (133 atoms): 1,713 s on 16 vCPUs (Intel Xeon).", "RPBE single points on 3 structures in our DFT code, with a search for lower electronic states (133 atoms): 1,392 s on 16 vCPUs (Intel Xeon).", "HSE06-D3(BJ) single points on 3 structures in our DFT code, with a search for lower electronic states (133 atoms): 148 s on one H100.", "r²SCAN+rVV10 force constants by finite differences in our DFT code, 4 runs (124 to 133 atoms): 1,673 to 7,281 s each on 16 vCPUs (AMD EPYC, Intel Xeon).", "r²SCAN+rVV10 force constants by finite differences in our DFT code (9 atoms): 778 s on 8 vCPUs (Intel Xeon)."]}